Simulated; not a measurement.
{"formula": "Au2In2SeS3", "space_group": "C2", "property": "effective masses", "method": {"name": "r²SCAN+rVV10 without spin–orbit coupling or phonons, as the bare bands' conductivity masses, averaged over each edge's carriers at 300 K", "program": "The DFT code and BoltzTraP2 26.3.1", "known_error": "In our tests against HSE06 with spin–orbit coupling, r²SCAN's mean masses were 8% off for the electrons of 12 semiconductors and 13% off for the holes of nine, which were mostly too light."}, "notes": ["A carrier's mass is the harmonic mean over directions.", "The distance to the next band is the least at one k-point, among the states within 0.1 eV of the edge.", "Spin–orbit coupling on its heavy atoms can change the masses markedly.", "Coordinates of k are in the reciprocal axes of the conventional cell.", "The remaining notes are on the crystal's structure and ground state.", "The gap in r²SCAN+rVV10 is typically 20 to 30% too narrow, by our tests."], "caution": "The crystal's structure or ground state is in some doubt; see the notes after the results.", "values": {"electron_mass_mₑ": 0.23, "electron_masses_by_direction_mₑ": {"at 21° from the normal to the ab plane": 0.14, "along b": 0.28, "along [10−1]": 0.45}, "electron_density_of_states_mass_mₑ": 0.25, "effective_density_of_conduction_states_at_300_K_per_cm3": 3.1e+18, "conduction_bottom_at": "Γ", "distance_to_the_next_conduction_band_eV": 1.29, "hole_mass_mₑ": 1.8, "hole_masses_by_direction_mₑ": {"at 12° from c": 1.5, "along b": 1.6, "at 12° from the normal to the bc plane": 2.5}, "hole_density_of_states_mass_mₑ": 6.3, "effective_density_of_valence_states_at_300_K_per_cm3": 4e+20, "valence_top_at": "near k = (0.22, 0.38, −0.33)", "distance_to_the_next_valence_band_eV": 0.16}, "structure": {"cell": {"a": 12.484, "b": 5.946, "c": 5.849, "beta": 114.72}, "sites": [["Au", "4c", 0.1312, 0, 0.9059], ["In", "4c", 0.1256, 0.3712, 0.3599], ["Se", "2a", 0, 0.6356, 0], ["S", "2b", 0, 0.1223, 0.5], ["S", "4c", 0.2278, 0.6382, 0.7169]], "relaxed_in": "r²SCAN+rVV10", "starting_structure": "a calculated one from the Open Quantum Materials Database"}, "ground_state": {"method": "r²SCAN+rVV10", "program": "dft", "energy_above_hull_meV_per_atom": 128, "magnetic_order": "none"}, "notes_on_the_results": {"notes": ["The remaining notes are on the crystal's structure and ground state.", "The crystal's relaxation moved far from the starting structure.", "Started from a learned potential's guess instead, DFT relaxes the crystal into another form, with space group C2 and 24.43 Å³ per atom, which is 34 meV per atom lower, and which the energy above the hull doesn't count."]}, "run_times": {"this_property": ["r²SCAN+rVV10 single point with band energies, 5 runs (8 atoms, 48 k-points): from 9 s (bands at 85 k-points) to 28 s (bands at 320 k-points) on 16 vCPUs (AMD EPYC), summing to 79 s.", "r²SCAN+rVV10 single point with band energies (8 atoms, 48 k-points, bands at 1 k-point): 14 s on 4 vCPUs (AMD EPYC).", "BoltzTraP2, band interpolation and Boltzmann transport (8 atoms, 4 bands, 599 irreducible k-points): 9 s on 4 vCPUs (AMD EPYC).", "Together these used 23 vCPU-minutes."]}}